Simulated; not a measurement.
{"formula": "KNaReH9", "space_group": "Pnma", "property": "spin–orbit splittings at the band edges", "method": {"name": "r²SCAN with spin–orbit coupling", "program": "dft", "known_error": "In our tests on 11 semiconductors with no atom heavier than tellurium, r²SCAN's split-off energies were typically 5% under the measured ones (in Carrier and Wei, arXiv:cond-mat/0403409), while its gaps are usually too narrow, and its spin splittings have had only one test against measurement (Sakano et al., arXiv:1205.3005)."}, "notes": ["The bands, and so the gap, were made self-consistent with spin–orbit coupling, with no atom moved.", "The crystal has an inversion, which with time reversal keeps every level twofold, so no band's spins are split.", "Coordinates of k are in the reciprocal axes of the conventional cell.", "The remaining notes are on the crystal's structure and ground state.", "The gap in r²SCAN is typically 20 to 30% too narrow, by our tests.", "With spin–orbit coupling a gap in r²SCAN is usually too narrow, so it needn't be nearer the real one than the gap without."], "structure": {"cell": {"a": 9.122, "b": 5.386, "c": 10.078}, "sites": [["K", "4c", 0.0313, 0.25, 0.1734], ["Na", "4c", 0.1337, 0.25, 0.5748], ["Re", "4c", 0.2698, 0.25, 0.8826], ["H", "4c", 0.088, 0.25, 0.8667], ["H", "4c", 0.3383, 0.25, 0.0372], ["H", "4c", 0.3752, 0.25, 0.7484], ["H", "8d", 0.0973, 0.5299, 0.394], ["H", "8d", 0.1909, 0.0212, 0.9737], ["H", "8d", 0.2172, 0.0283, 0.7732]], "relaxed_in": "r²SCAN", "starting_structure": "a calculated one from the Materials Project"}, "values": {"r²SCAN_gap_without_the_coupling_eV": 5.91, "r²SCAN_gap_with_the_coupling_eV": 5.69, "valence_top_at": "Γ", "conduction_bottom_at": "near k = (0, 0, 0.42)", "valence_spin_splitting_meV": 0, "valence_spin_splitting_coefficient_α_eV_Å": 0, "conduction_spin_splitting_meV": 0, "conduction_spin_splitting_coefficient_α_eV_Å": 0}, "ground_state": {"method": "r²SCAN", "program": "dft", "energy_above_hull_meV_per_atom": 0, "magnetic_order": "none"}, "notes_on_the_results": {"notes": ["Without the coupling, neither edge is a threefold level that lies clear of the other bands, so no split-off energy is given."]}, "run_times": {"this_property": ["r²SCAN+SOC single point with band energies (48 atoms, 24 k-points, with a search for the band edges over many further k-points): 45 s on 16 vCPUs (AMD EPYC)."]}}